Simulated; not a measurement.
{"formula": "TlV4O10", "space_group": "P-1", "property": "magnetic ground state among collinear orders", "method": {"name": "r²SCAN+U (U = 1 eV on V)", "program": "dft", "known_error": "On oxides and halides with a U in our tests, it told rightly whether a magnet has a net moment or is an antiferromagnet in 158 of 184, missed measured ordered moments by 0.3 μB on average, and gave an order to 10 of 11 that really have none. Its competing phases and elements may have used any of our builds. Put on one zero, their energies agreed within 0.13 meV per atom in nine of ten, but about one magnetic run in fifty ended in another state."}, "notes": ["The moments are spins alone, and a site's is that within a sphere whose radius is about 0.4 of its atom's shortest bond.", "A label such as V4 counts that element's sites, in the structure's order.", "The values with spin–orbit coupling rest on a further run, with no atom moved and the spins started along c. All the others leave it out.", "The crystal's structure is within 0.1 Å of space group C2/m.", "A U can give moments to a compound with one d electron that really has none, as it does the metal SrVO₃, and VO₂, whose ions really pair.", "With a U, an order of the d orbitals can distort a crystal far more than it really does."], "caution": "Some of these results are doubtful; see the notes after them.", "structure": {"cell": {"a": 6.077, "b": 7.295, "c": 9.832, "alpha": 90.04, "beta": 100.36, "gamma": 107.4}, "sites": [["Tl", "1a", 0, 0, 0], ["Tl", "1c", 0, 0.5, 0], ["V", "2i", 0.1781, 0.2944, 0.6575], ["V", "2i", 0.1786, 0.7955, 0.6548], ["V", "2i", 0.4084, 0.8527, 0.338], ["V", "2i", 0.41, 0.3531, 0.343], ["O", "2i", 0.1242, 0.7813, 0.4038], ["O", "2i", 0.133, 0.2825, 0.406], ["O", "2i", 0.1979, 0.7991, 0.8188], ["O", "2i", 0.2027, 0.3017, 0.8223], ["O", "2i", 0.2428, 0.563, 0.6284], ["O", "2i", 0.2442, 0.0587, 0.6289], ["O", "2i", 0.3177, 0.8317, 0.174], ["O", "2i", 0.3234, 0.3291, 0.1795], ["O", "2i", 0.4848, 0.6156, 0.3832], ["O", "2i", 0.4879, 0.1275, 0.3863]], "relaxed_in": "r²SCAN+U (U = 1 eV on V)", "starting_structure": "a calculated one from the Materials Project"}, "values": {"magnetic_order": "ferromagnetic", "kind_of_order_is_decided_in_this_method": false, "net_moment_μB_per_formula_unit": 1.0, "magnetisation_T": 0.057, "site_moments_μB": {"V4": 0.05, "V3": 0.56, "V1": 0.18, "O7": -0.09, "O1": -0.08}, "with_spin_orbit": {"sizes_of_spin_moments_μB": {"V": {"from": 0.03, "to": 0.56}}, "net_spin_moment_μB_per_formula_unit": 1.0}, "without_it_on_the_same_k_points": {"sizes_of_spin_moments_μB": {"V": {"from": 0.03, "to": 0.56}}, "net_spin_moment_μB_per_formula_unit": 1.0}, "list_of_orders_from_another_structure_or_filling": [{"order": "spins opposed in none of the V–V pairs at 3.61 Å, all at 6.05 Å and all at 7.19 Å", "energy_meV_per_magnetic_atom": -1.7}, {"order": "spins opposed in none of the V–V pairs at 3.61 Å, all at 6.05 Å and none at 7.19 Å", "energy_meV_per_magnetic_atom": -1.6}, {"order": "spins opposed in half of the V–V pairs at 3.61 Å, half at 6.05 Å and none at 7.19 Å", "energy_meV_per_magnetic_atom": -0.9}, {"order": "spins opposed in all of the V–V pairs at 3.61 Å, all at 6.05 Å and all at 7.19 Å", "energy_meV_per_magnetic_atom": -0.8}, {"order": "parallel spins", "energy_meV_per_magnetic_atom": 0}]}, "ground_state": {"method": "r²SCAN+U", "program": "dft", "energy_above_hull_meV_per_atom": 6}, "notes_on_the_results": {"notes": ["By their coarse meshes of k-points, the list's energies can be several meV off.", "The runs in the list of orders had another structure, spin state or filling of the orbitals than the ground state, so their energies don't measure the coupling of its spins.", "The crystal's relaxation began in space group C2/m with 15 atoms in the primitive cell, and didn't keep that symmetry.", "The magnetic order is undecided, since the lowest states are too close to rank with confidence. One of them has opposed spins and no net moment, and the values are for another. The pairs that O bridges at over 140° are V–O–V at 3.41 Å (140°).", "This is the lowest state found from 14 collinear starts. The list's distances and energies, per magnetic atom, are from rougher runs with fewer k-points, on the structure to which parallel spins first relaxed. With the two compared states relaxed and with the full k-points, the best other state (spins opposed in all of the pairs at 3.61 Å, none at 6.05 Å and all at 7.19 Å) lies 0.4 meV per magnetic atom higher. The gap depends on the order: in r²SCAN+U and on the same k-points, another state, with opposed spins and no net moment, has a gap that is 0.05 eV wider. The list leaves out further states. The atoms that count as magnetic here are 1/4 of the V.", "Parallel spins end 56 meV per magnetic atom lower from a later start than from their first one, which may come from another structure, other moments or another filling of the orbitals.", "The electrons with a U may settle in several states, and this is the lowest that a search found in this cell. The orbitals with a U have less symmetry than the starting structure, and the atoms were free to follow."]}}